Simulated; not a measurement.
{"formula": "Ir3Si", "space_group": "I4/mcm", "property": "shifts of the vibrations at Γ with pressure", "method": {"name": "harmonic modes at Γ, from force constants by perturbation theory in r²SCAN, in cells with 2% less and more volume, with the shape and atoms relaxed", "program": "The DFT code, with our own scripts for the modes and their slopes", "known_error": "In our only test on a metal, Sb, the slope was nearly twice the measured one, while in 14 insulators without moments, half of 62 measured slopes, all under 10 cm⁻¹ per GPa, were met within 0.4."}, "notes": ["A Grüneisen parameter is −d ln ν/d ln V, and a slope is that times the frequency over the bulk modulus, both at zero pressure and 0 K.", "Under 50 cm⁻¹ neither a Grüneisen parameter nor a slope counts as a value, since a small error in the forces can change them much.", "In our tests, two codes' Grüneisen parameters differed by up to 0.15 for lines above 170 cm⁻¹, and mostly by up to 0.4 for those from 90 to 150, and none under 90 was compared. For a line near 90 cm⁻¹ that pressure softens fast, they were −5.9 and −4.4.", "The k-points can move a metal's low modes far: in our tests a denser mesh raised one by half in one metal, and made a large imaginary one real in another.", "The values leave out spin–orbit coupling."], "caution": "Some of these results are doubtful; see the notes after them.", "values": {"highest_mode_slope_cm-1_per_GPa": 2.0, "highest_mode_gruneisen_parameter": 1.51, "least_gruneisen_parameter_of_modes_from_50_cm-1": 1.1, "modes": [{"frequency_cm-1": 48, "symmetry": "Eg", "allowed_in": "Raman", "gruneisen_parameter": null, "slope_cm-1_per_GPa": null, "kinetic_energy_and_motion": "Ir 90%"}, {"frequency_cm-1": 123, "symmetry": "A2g", "allowed_in": "neither Raman nor infrared", "gruneisen_parameter": 2.2, "slope_cm-1_per_GPa": 0.8, "kinetic_energy_and_motion": "Ir 100%"}, {"frequency_cm-1": 123, "symmetry": "Eg", "allowed_in": "Raman", "gruneisen_parameter": 1.9, "slope_cm-1_per_GPa": 0.7, "kinetic_energy_and_motion": "Ir 82%, Si 18%"}, {"frequency_cm-1": 127, "symmetry": "Eu", "allowed_in": "infrared", "gruneisen_parameter": 3.3, "slope_cm-1_per_GPa": 1.3, "kinetic_energy_and_motion": "Ir 92%"}, {"frequency_cm-1": 131, "symmetry": "B1g", "allowed_in": "Raman", "gruneisen_parameter": 1.9, "slope_cm-1_per_GPa": 0.8, "kinetic_energy_and_motion": "Ir 100%"}, {"frequency_cm-1": 159, "symmetry": "Eu", "allowed_in": "infrared", "gruneisen_parameter": 2.8, "slope_cm-1_per_GPa": 1.4, "kinetic_energy_and_motion": "Ir 77%, Si 23%"}, {"frequency_cm-1": 162, "symmetry": "B1u", "allowed_in": "neither Raman nor infrared", "gruneisen_parameter": 1.8, "slope_cm-1_per_GPa": 0.9, "kinetic_energy_and_motion": "Ir 100%"}, {"frequency_cm-1": 169, "symmetry": "A1g", "allowed_in": "Raman", "gruneisen_parameter": 1.1, "slope_cm-1_per_GPa": 0.6, "kinetic_energy_and_motion": "Ir 100%"}, {"frequency_cm-1": 178, "symmetry": "A2u", "allowed_in": "infrared", "gruneisen_parameter": 2.45, "slope_cm-1_per_GPa": 1.4, "kinetic_energy_and_motion": "Ir 95%"}, {"frequency_cm-1": 181, "symmetry": "B2g", "allowed_in": "Raman", "gruneisen_parameter": 2.54, "slope_cm-1_per_GPa": 1.4, "kinetic_energy_and_motion": "Ir 92%"}, {"frequency_cm-1": 222, "symmetry": "A2g", "allowed_in": "neither Raman nor infrared", "gruneisen_parameter": 2.53, "slope_cm-1_per_GPa": 1.7, "kinetic_energy_and_motion": "Ir 100%"}, {"frequency_cm-1": 244, "symmetry": "Eu", "allowed_in": "infrared", "gruneisen_parameter": 2.8, "slope_cm-1_per_GPa": 2.1, "kinetic_energy_and_motion": "Si 64%, Ir 36%; stretches Ir–Si"}, {"frequency_cm-1": 266, "symmetry": "Eg", "allowed_in": "Raman", "gruneisen_parameter": 2.66, "slope_cm-1_per_GPa": 2.2, "kinetic_energy_and_motion": "Si 72%, Ir 28%; stretches Ir–Si"}, {"frequency_cm-1": 413, "symmetry": "A2u", "allowed_in": "infrared", "gruneisen_parameter": 1.61, "slope_cm-1_per_GPa": 2.0, "kinetic_energy_and_motion": "Si 91%; stretches Ir–Si"}, {"frequency_cm-1": 433, "symmetry": "B2g", "allowed_in": "Raman", "gruneisen_parameter": 1.51, "slope_cm-1_per_GPa": 2.0, "kinetic_energy_and_motion": "Si 92%; stretches Ir–Si"}], "bulk_modulus_GPa": 324, "percent_change_of_axes_for_1_percent_of_volume": {"a": 0.37, "c": 0.26}}, "structure": {"cell": {"a": 5.244, "c": 7.978}, "sites": [["Ir", "4a", 0, 0, 0.25], ["Ir", "8h", 0.184, 0.684, 0], ["Si", "4b", 0, 0.5, 0.25]], "relaxed_in": "r²SCAN", "starting_structure": "a calculated one from the Materials Project"}, "ground_state": {"method": "r²SCAN", "program": "dft", "energy_above_hull_meV_per_atom": 29, "magnetic_order": "none"}, "notes_on_the_results": {"notes": ["If it's really a metal, free electrons largely hide the infrared lines.", "A separate calculation of its harmonic spectrum, by frozen waves, found no imaginary mode at its own wavevectors."]}, "run_times": {"this_property": ["r²SCAN relaxation in a fixed cell, 5 runs (8 atoms, 800 k-points): from 8 s (2 steps) to 9 s (1 step) on 16 vCPUs (AMD EPYC), summing to 42 s.", "r²SCAN DFPT Γ-point phonons with their ground state, 3 runs (8 atoms, 800 k-points): 6.1 to 7.0 min each on 16 vCPUs (AMD EPYC), summing to 20 min.", "Together these used 5.5 vCPU-hours."]}}